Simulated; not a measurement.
{"step": "SiBr* → Br* + Si*", "covered_by": "Si*, 16 in the cell, or 14.3 a nm²", "face": "Mo(110)", "about": "Part of a network of reactions for the thermal atomic layer deposition of Mo on itself. The slab was cut from the crystal at rev-vdW-DF2's lattice (a = 3.149 Å), and is 6.7 Å thick, with its lowest 50% of atoms held. In rev-vdW-DF2's tests of this slab with Cl, CO and an adatom, a finer k-mesh than the energies' moved an energy of adsorption by up to 0.03 eV (1.5%), a wider cell (where the site was the same) by 0.02 eV (0.8%), and more held layers by 0.02 eV (0.9%), where the percentages are of those energies' mean size. ", "method": "Plane-wave PAW DFT in our DFT code. rev-vdW-DF2 made the structures and vibrations, from starts that learned potentials proposed, and r²SCAN+rVV10, optB88-vdW and RPBE are single points on those structures. optB88-vdW is close kin to rev-vdW-DF2, so their agreement shows little. RPBE has no dispersion, so it binds large fragments too weakly, to the slab and to each other. A star marks what is adsorbed. Energies are electronic, with no zero-point energy unless they say so. PET-MAD ran with D3 dispersion. The slab is Mo64, with its lowest 32 atoms held, in a cell of 1.12 nm² by 25 Å, with a dipole correction. Its k-mesh is 2×2 shifted for structures and 3×3 for energies, which are extrapolated from a Gaussian smearing of 0.2 eV. Each energy had a search for lower electronic states. rev-vdW-DF2's also tested for a magnet, and the other methods have spin only where it found one. In a bond or a structure the slab's atoms are marked (s) and the layer's (l), and z is from the slab's highest atom under the layer alone. Atoms count as bonded within 1.22 times the sum of their covalent radii plus 0.1 Å, and hollows of different stacking aren't told apart. Wavenumbers are with the slab held still, so by the reduced mass the stretch of a bond to one of its atoms is too low, by up to about half where that atom is much the lighter. The layer is held still too, so the stretch of a heavy atom's bond to one of its light atoms can be several times too low. The layer serves as the surface. Its atoms stay near their places in the lowest arrangement found in which all touch the slab, and none of the slab's moves by over about 1.8 Å. Each energy is taken against that layer alone. Whatever the equation names is added to the whole layer. Whether such a layer would form, or last at a process's temperature, isn't tested here. Each reactant and product is at its lowest found, in a cell of its own with the whole layer.", "the_layer_alone_in_rev-vdW-DF2": {"copies_by_their_bonds": {"Si to 3 Mo": 9, "Si to 4 Mo": 5, "Si to 2 Mo": 2}, "contacts_of_bonding_length_between_copies": {"Si–Si": 26}}, "search": "The learned potential PET-MAD began 18 scans and 40 guesses with the bonds half made, and refined the lowest. DFT tried 2 of its lowest paths, and a lower one may exist. Moves between sites are taken to be faster than the step.", "known_errors": ["Against 15 barriers of small molecules on Ru, Rh, Ir and NiAl, derived from measurements (three are those of functionals that match molecular beams, one of them RPBE), the mean absolute error was 0.41 eV (46% of the mean size) in rev-vdW-DF2, 0.50 (55%) in r²SCAN+rVV10, 0.35 (39%) in optB88-vdW and 0.16 (18%) in RPBE. On average rev-vdW-DF2 put the 7 from the gas 0.56 eV (77%) too low, the 5 splittings on the surface 0.29 eV (31%) too low and the 3 recombinations 0.28 eV (22%) too high. In rev-vdW-DF2, 29 differences between them of over 0.2 eV (0.87 on average) were 58% off, and 86% had the right sign. So rev-vdW-DF2 missed our pass mark (0.2 eV and 25%, with differences under 50% off and 85% right in sign). RPBE met it. Trends between faces are barely tested. No measured case had a halogen, a precursor or a large ligand, or was on Mo or a silicide.", "That check is of clean faces. Among spectators only two values were checked, water's binding among O on Ru and CO's barrier to burning among O on Rh (with 0.44 of a layer, against the measured 0.5), and the mean absolute error was 0.18 eV (20% of the mean size) in rev-vdW-DF2, 0.33 (37%) in r²SCAN+rVV10, 0.18 (21%) in optB88-vdW and 0.27 (30%) in RPBE. These are too few for a pass.", "A lower arrangement may exist. A fragment that is no step's reactant has seldom had such a start.", "Of 161 random states and tops on covered faces, a search twice as long from another seed found one lower by over 0.1 eV for 29 (18%), by 1.12 eV at most, and only a higher one for 25. It found one for 1 of the 2 that had none.", "In 14 random cases with no spin in the narrower cells, VASP's r²SCAN+rVV10 gave the saddles' heights over their two ends within 0.008 eV of this program's on average (1.0% of their mean size), and 0.04 eV at worst."], "outcome": "The top is a saddle that was converged on DFT's forces, with a negative curvature along its mode. DFT relaxations from its two sides gave the structures before and after it. Those could stop at 0.05 eV/Å, so either may be a shelf and no true minimum.", "top_above_the_reactants_eV": {"covered": {"rev-vdW-DF2": 0.67, "r²SCAN+rVV10": 0.9, "optB88-vdW": 0.8, "RPBE": 0.93, "range": "0.26 eV, 32% of their mean size (0.23 eV without RPBE)"}, "clean": {"rev-vdW-DF2": 0.25, "r²SCAN+rVV10": 0.28, "optB88-vdW": 0.25, "RPBE": 0.38}}, "top_above_the_products_eV": {"covered": {"rev-vdW-DF2": 0.84, "r²SCAN+rVV10": 1.05, "optB88-vdW": 0.87, "RPBE": 0.8, "range": "0.25 eV, 28% of their mean size (0.21 eV without RPBE)"}, "clean": {"rev-vdW-DF2": 1.28, "r²SCAN+rVV10": 1.37, "optB88-vdW": 1.26, "RPBE": 1.04}}, "reaction_energy_eV": {"covered": {"rev-vdW-DF2": -0.17, "r²SCAN+rVV10": -0.15, "optB88-vdW": -0.07, "RPBE": 0.13, "range": "0.30 eV, 231% of their mean size (0.10 eV without RPBE)", "signs": "differ, but only by RPBE's"}, "clean": {"rev-vdW-DF2": -1.03, "r²SCAN+rVV10": -1.09, "optB88-vdW": -1.01, "RPBE": -0.66}}, "rise_of_the_top_from_the_clean_face_eV": {"rev-vdW-DF2": 1.68, "r²SCAN+rVV10": 1.93, "optB88-vdW": 1.87, "RPBE": 1.82, "range": "0.25 eV, 14% of their mean size (0.25 eV without RPBE)", "signs": "agree"}, "rates": {"about": "By transition-state theory, at kT/h over the highest in free energy of the top and the two sides, with no tunnelling, diffusion or count of equivalent paths. Where two fragments meet, a constant is per site, and is to be multiplied by both coverages. The adsorbate's atoms vibrate harmonically on a rigid slab, with imaginary modes and those under 50 cm⁻¹ raised to that, which understates the entropy of what is loosely bound. They leave out the layer's own vibrations and the entropy of its arrangements.", "°C": [200, 300, 400], "forward": {"rev-vdW-DF2_zero_point_change_to_the_top_eV": -0.02, "rev-vdW-DF2_prefactor_over_the_top_at_300_°C_per_s": "2.9e+12", "log10_rate_constant_per_s": {"rev-vdW-DF2": [5.6, 6.8, 7.7], "r²SCAN+rVV10": [3.1, 4.8, 6.0], "optB88-vdW": [4.1, 5.6, 6.7], "RPBE": [2.7, 4.5, 5.7], "range": [2.9, 2.3, 2.0], "range_without_RPBE": [2.5, 2.0, 1.7]}}, "backward": {"rev-vdW-DF2_zero_point_change_to_the_top_eV": -0.01, "rev-vdW-DF2_prefactor_over_the_top_at_300_°C_per_s": "2.9e+12", "log10_rate_constant_per_s": {"rev-vdW-DF2": [3.6, 5.2, 6.3], "r²SCAN+rVV10": [1.3, 3.3, 4.7], "optB88-vdW": [3.3, 4.9, 6.0], "RPBE": [4.0, 5.5, 6.5], "range": [2.7, 2.2, 1.8], "range_without_RPBE": [2.3, 1.9, 1.6]}}}, "in_rev-vdW-DF2": {"apart": {"SiBr*": "Si to 3 Si", "Br*": "Br to 1 Si", "Si*": "Si to 3 Mo and 3 Si"}, "along_the_path": {"before": {"eV_against_the_top_on_the_structures_mesh": -0.55, "parting_Si1–Br2_Å": 2.28, "bonded": "Si to 4 Mo and 3 Si"}, "top": {"eV_against_the_top_on_the_structures_mesh": 0.0, "parting_Si1–Br2_Å": 2.78, "bonded": "Si to 4 Mo and 3 Si; Br to 1 Si"}, "after": {"eV_against_the_top_on_the_structures_mesh": -0.31, "parting_Si1–Br2_Å": 3.73, "bonded": "Si to 4 Mo and 3 Si; Br to 1 Si"}}, "at_the_top": {"bonds_to_the_slab_Å": {"Si1–Si(l)": [2.42, 2.6, 2.62], "Si1–Mo(s)": [2.58, 2.64, 2.85, 3.15], "Br2–Si(l)": [2.67]}, "own_bonds_Å": {"Si1–Br2": 2.78}, "bader_charge_e": -0.5, "bader_charges_e": {"Si1": -0.03, "Br2": -0.47}, "work_function_eV": {"the_layer_alone": 4.97, "with_it": 5.19}, "wavenumbers_cm-1": "60i 58 104 192 222 283", "structure_Å": "Si1 0.00 0.00 1.92; Br2 1.49 -0.05 4.27; Mo(s) -1.02 -1.28 -0.16; Mo(s) -1.92 1.30 -0.20; Mo(s) 1.71 -1.26 0.01; Mo(s) 0.81 1.33 -0.14; Si(l) -2.42 -0.06 2.01; Si(l) 0.57 -2.56 1.97; Si(l) 0.01 2.60 2.06; Si(l) 2.99 -0.11 2.06"}}, "notes": ["The equation's Si* is a further atom on the whole layer, which is often bound more weakly than the layer's own, and its coverage isn't the layer's.", "On the clean face, the saddle's mode hardly changes the reacting Si–Br distance, so it's mainly another motion, such as a turn, a slide or an approach to the slab."], "doubts": ["Some of these results are doubtful; see the notes after them."], "notes_on_the_results": {"doubts": ["Si* moves distant atoms of the slab or the layer by up to 1.56 Å, so its energy may include a change of the face itself.", "The top moves distant atoms of the slab or the layer by up to 1.06 Å, so its energy may include a change of the face itself."]}, "run_times": ["a search for a fragment's layers with the learned potential PET-MAD (89 atoms): 1,412 s on 16 vCPUs (AMD EPYC).", "anneals by molecular dynamics, and relaxations with a learned potential, and not DFT (80 atoms): 109 s on one shared H100.", "relaxations with a learned potential, and not DFT (80 atoms): 2 s on one shared H100.", "rev-vdW-DF2 relaxation of a slab in our DFT code, 5 runs (80 atoms): 53 to 127 s each on 16 vCPUs (AMD EPYC).", "rev-vdW-DF2 single point on a slab in our DFT code, with a search for lower electronic states, 4 runs (80 to 82 atoms): 26 to 808 s each on 16 vCPUs (AMD EPYC, Intel Xeon).", "a search for a fragment's poses with the learned potential PET-MAD (82 atoms): 153 s on 16 vCPUs (AMD EPYC).", "a search for a step's saddles with the learned potential PET-MAD (82 atoms): 590 s on 16 vCPUs (AMD EPYC).", "rev-vdW-DF2 search for a saddle and its ends in our DFT code, with the learned potential PET-MAD choosing the steps (82 atoms): 1,170 s on 16 vCPUs (Intel Xeon).", "r²SCAN+rVV10 single point on a slab in our DFT code, with a search for lower electronic states, 2 runs (80 to 82 atoms): 225 to 474 s each on 16 vCPUs (Intel Xeon).", "optB88-vdW single point on a slab in our DFT code, with a search for lower electronic states, 2 runs (80 to 82 atoms): 47 to 58 s each on 16 vCPUs (AMD EPYC).", "RPBE single point on a slab in our DFT code, with a search for lower electronic states, 2 runs (80 to 82 atoms): 58 to 78 s each on 16 vCPUs (AMD EPYC).", "rev-vdW-DF2 force constants of an adsorbate by finite differences in our DFT code (82 atoms): 177 s on 16 vCPUs (AMD EPYC)."]}